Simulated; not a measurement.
{"property": "formation energy and charge levels of a defect in a 2D semiconductor or insulator", "host": "monolayer WSSe (Janus 2H)", "formula": "WSSe", "defect": "Zr on a site of W", "symbol": "Zr_W", "series": ["Atoms on a site of W, in monolayer WSSe, with what is put in changing", "Monolayers with Zr on the site of a cation, with the host changing"], "method": "Plane-wave PAW DFT in our DFT code, on a free-standing monolayer that repeats only in its plane, with no symmetry and no vibrations. r²SCAN+rVV10 made 63 rough relaxations in a cell of 48 sites at one k-point, from different sites, remade bonds, random moves and net spins, and from the lowest neutral shapes among 120 relaxations in a learned potential. The search had no starts from the learned potential PET-MAD. In 3,051 other cases its starts gave a neutral form over 0.1 eV (4% of a typical gap) below the other first starts' in 1.0%, and such a form of another defect in 2.4%. That test covered only neutral states. r²SCAN+rVV10 relaxed the lowest few at each charge in the main cell of 108 sites at Γ, and HSE06, which has no dispersion here, relaxed the lowest few of those, and each charge's shape at the next. r²SCAN+rVV10 also tried HSE06's lowest. rev-vdW-DF2 relaxed only r²SCAN+rVV10's lowest, or failing that HSE06's. Each of these three functionals has its own lattice, which is held. Forces were brought under 0.025 eV/Å. The charges from −2 to +2 were tried. The screened hybrid is a single point on HSE06's structure. It is r²SCAN with a share of exact exchange that follows the sheet's calculated screening, from 7% at short range to 100% at long range. Spin–orbit coupling is only in the values that name it, which are single points with any moment along the normal. Each listed charge's lowest state in the main cell was tested by our DFT code's search for lower electronic states. A charged cell is corrected to a lone defect by our own form of the dielectric-slab correction (after Komsa and others, Phys. Rev. X 4, 031044), with r²SCAN+rVV10's static polarisabilities and the far atoms' potentials.", "lab_check_and_known_error": "This kind missed its lab check for levels, sites and ionisation energies, and passed it for the type of doping. The levels were measured by tunnelling in Mo and W dichalcogenides on substrates, while these sheets are free, and are themselves uncertain by 0.1 to 0.35 eV. With spin–orbit shifts added, HSE06's one-electron levels missed 21 measured depths by 0.30 eV on average (14% of the gap, against a mark of 10%), mostly by being shallower, and ordered 87% of clearly different pairs rightly. Its charge transition levels missed 12 by 0.29 eV (15%), the screened hybrid's by 0.27 (14%), and both ordered only 55% rightly. HSE06 had the measured type of doping in 24 of 26 cases, and the site, shape or spin in 10 of 14, some of them measured on thicker crystals, and two hosts' ionisation energies missed by 3% on average. Before doubtful measurements were set aside those were 25 of 29, 10 of 15 and, for three hosts, 6%. No formation energy was checked against a measurement. In r²SCAN+rVV10, and mostly in Mo and W dichalcogenides, a cell about twice as large moved formation energies and levels by 0.02 eV on average (under 1% of the mean energy or gap), though a shallow carrier's can move by 0.2. In that functional VASP repeated 49 formation energies to 0.02 eV on average (0.7% of their mean size), and 99 levels to under 0.01 eV (0.3% of the gap). In 59 cases from across this kind, a search with three times the starts found an HSE06 state that was over 0.1 eV lower (4% of a typical gap) at 10 of 195 charges, by up to 0.85 eV, though at none in a Mo or W dichalcogenide.", "definitions": "A defect counts as named while its guests stay near their sites and no other atom leaves its own by most of a bond. Other defects of the same atoms, such as swaps, weren't searched in full. Charge transition levels are thermodynamic, between the lowest shapes and spins found at each charge, and include the weakly screened energy of charging a sheet in vacuum. Of the band gaps, only the screened hybrid's and G₀W₀'s have that energy too, so a level just beyond another method's edge (a negative depth) can be inside a free sheet's gap. The screened hybrid's depths can be a few tenths of an eV too large, as its gap is mostly wider than G₀W₀'s and lacks spin–orbit coupling. A substrate or a dielectric would narrow the gap, and make donors and acceptors shallower. A carrier spreads over the cell if its mean weight on the outer half of the atoms is over 60% of that on all. A charge that is only such a carrier isn't counted, and a method that doesn't hold a charge has no value for its levels. A defect that is positive at mid-gap acts as a donor, and one that is negative as an acceptor, while a neutral one may still be a deep trap. There two charges are given where a level lies within 0.1 eV, and a neutral defect's spread carrier counts as given up. The screening length is 2π times the in-plane polarisability. One-electron levels are Kohn–Sham eigenvalues above that method's valence band, aligned by the far atoms with no charge correction. They're among the ten bands on either side of the last filled one, less those that spread over the cell. Without spin or spin–orbit coupling each holds two electrons. HSE06's solid reservoirs have r²SCAN+rVV10's cells, which are scaled to its own minimum unless they hold layers, chains or molecules. In a limit that is rich in one of the host's elements, the monolayer sets the other's, and no further compound is considered. A method in which the monolayer is unstable against its elements has no such limits. Heights count from the bent sheet, and nearest atoms are in Å from the defect's middle, with z along the normal. Moments are Hirshfeld's. A small v is a vacancy.", "notes": ["Zr_W(+1) has another spin within 0.05 eV in HSE06, so its spin is undecided.", "Zr_W(0) has another spin within 0.05 eV in HSE06, so its spin is undecided.", "Zr_W(0) has opposed moments in HSE06, which favours them, so it may be a broken-symmetry stand-in for the true spin state. Its largest moment is 0.3 μB there, and 0.2 in r²SCAN+rVV10.", "In HSE06 the level to the charge +2 lies well inside the valence band, and isn't listed."], "host_values": {"vacuum": "Energies count from the mean of the two faces' vacuum levels. In HSE06 that of the S face, at positive z, lies 0.74 eV above the Se face's.", "lattice_constants_Å": {"HSE06": [3.222], "r²SCAN+rVV10": [3.234], "rev-vdW-DF2": [3.238]}, "bonds_in_HSE06_Å": {"W–S": [2.41], "W–Se": [2.52]}, "band_gap_eV": {"HSE06": 2.24, "screened hybrid": 2.76, "r²SCAN+rVV10": 1.85, "rev-vdW-DF2": 1.74, "r²SCAN+rVV10 with spin–orbit coupling": 1.58, "G₀W₀ from r²SCAN, on HSE06's structure": 2.54}, "valence_band_from_the_vacuum_eV": {"HSE06": -5.82, "screened hybrid": -6.12, "r²SCAN+rVV10": -5.67, "rev-vdW-DF2": -5.64, "r²SCAN+rVV10 with spin–orbit coupling": -5.43}, "static_screening_length_in_r²SCAN+rVV10_Å": 41.2, "formation_energy_eV_per_formula_unit": {"HSE06": -2.31, "r²SCAN+rVV10": -2.05, "rev-vdW-DF2": -1.95}}, "formation_energy_when_neutral_eV": {"from hcp Zr and bcc W": {"HSE06": -0.76, "r²SCAN+rVV10": -0.99, "rev-vdW-DF2": -0.75}}, "charge_with_the_Fermi_level_at_mid_gap": {"HSE06": "-1", "screened hybrid": "-1", "r²SCAN+rVV10": "-1", "rev-vdW-DF2": "-1"}, "charges_stable_within_the_gap": {"HSE06": [0, -1, -2], "screened hybrid": [1, 0, -1, -2]}, "charge_transition_levels": [{"transition": "(+1/0)", "from_the_vacuum_eV": {"HSE06": -5.89, "screened hybrid": -5.89, "r²SCAN+rVV10": -5.85, "rev-vdW-DF2": -5.88, "r²SCAN+rVV10 with spin–orbit coupling": -5.69}, "above_the_valence_band_eV": {"HSE06": -0.07, "screened hybrid": 0.23, "r²SCAN+rVV10": -0.18, "rev-vdW-DF2": -0.25, "r²SCAN+rVV10 with spin–orbit coupling": -0.26}, "below_the_conduction_band_eV": {"HSE06": 2.31, "screened hybrid": 2.54, "r²SCAN+rVV10": 2.03, "rev-vdW-DF2": 1.99, "r²SCAN+rVV10 with spin–orbit coupling": 1.84}}, {"transition": "(0/-1)", "from_the_vacuum_eV": {"HSE06": -5.01, "screened hybrid": -5.02, "r²SCAN+rVV10": -5.0, "rev-vdW-DF2": -5.05, "r²SCAN+rVV10 with spin–orbit coupling": -4.94}, "above_the_valence_band_eV": {"HSE06": 0.8, "screened hybrid": 1.1, "r²SCAN+rVV10": 0.66, "rev-vdW-DF2": 0.59, "r²SCAN+rVV10 with spin–orbit coupling": 0.49}, "below_the_conduction_band_eV": {"HSE06": 1.44, "screened hybrid": 1.67, "r²SCAN+rVV10": 1.19, "rev-vdW-DF2": 1.15, "r²SCAN+rVV10 with spin–orbit coupling": 1.09}}, {"transition": "(-1/-2)", "from_the_vacuum_eV": {"HSE06": -4.07, "screened hybrid": -4.07, "r²SCAN+rVV10": -4.02, "rev-vdW-DF2": -4.08, "r²SCAN+rVV10 with spin–orbit coupling": -4.0}, "above_the_valence_band_eV": {"HSE06": 1.75, "screened hybrid": 2.05, "r²SCAN+rVV10": 1.65, "rev-vdW-DF2": 1.56, "r²SCAN+rVV10 with spin–orbit coupling": 1.42}, "below_the_conduction_band_eV": {"HSE06": 0.49, "screened hybrid": 0.72, "r²SCAN+rVV10": 0.2, "rev-vdW-DF2": 0.18, "r²SCAN+rVV10 with spin–orbit coupling": 0.15}}], "agreement_of_the_methods": "HSE06, r²SCAN+rVV10 and rev-vdW-DF2 agree on the sign of the formation energy from the elements, and span 0.24 eV, or 24% of the largest. HSE06, screened hybrid, r²SCAN+rVV10 and rev-vdW-DF2 agree on its charge at mid-gap. From the vacuum, the 4 functionals' (+1/0) levels span 0.04 eV, or 2% of HSE06's gap. From the vacuum, the 4 functionals' (0/-1) levels span 0.05 eV, or 2% of HSE06's gap. From the vacuum, the 4 functionals' (-1/-2) levels span 0.06 eV, or 3% of HSE06's gap.", "states": [{"charge": 1, "method": "HSE06", "net_spin_μB": 1, "structure": "One Zr lies 0.13 Å along the normal from a site of W, with 3 S at 2.51 Å, 3 Se at 2.65 Å and 6 W at 3.32 Å.", "largest_moments_μB": ["W 0.28", "W 0.28", "W -0.26", "W -0.26", "W 0.25", "W 0.25", "Zr 0.11"], "Bader_charges_e": ["Zr +1.89"], "one_electron_levels_in_the_gap_eV": {"HSE06": ["0.56: up, empty, 53% on W, 22% on S, 13% on Se, 11% on Zr", "2.03: up, empty, 73% on W, 14% on Se, 13% on S", "0.46: down, empty, 60% on W, 16% on S, 15% on Se, 9% on Zr", "0.67: down, empty, 50% on W, 25% on S, 13% on Se, 13% on Zr"], "r²SCAN+rVV10 with spin–orbit coupling": ["0.08: empty", "0.12: empty", "0.24: empty"]}, "charge_correction_eV": 0.73, "nearest_atoms": ["Zr 0.00 0.00 0.26", "S 1.77 -1.02 1.70", "S -0.01 2.05 1.70", "S -1.78 -1.02 1.70", "Se -0.01 1.95 -1.54", "Se -1.69 -0.97 -1.54", "Se 1.68 -0.97 -1.54", "W -3.33 -0.03 0.14", "W -1.64 2.90 0.15", "W 1.62 2.90 0.14", "W -1.70 -2.85 0.14", "W 1.69 -2.86 0.14", "W 3.32 -0.03 0.14"], "next_states_found": [{"higher_by_eV": {"HSE06": 0.0}, "net_spin_μB": 3, "structure": "One Zr lies 0.11 Å along the normal from a site of W, with 3 S at 2.51 Å, 3 Se at 2.64 Å and 6 W at 3.32 Å."}]}, {"charge": 0, "method": "HSE06", "net_spin_μB": 0, "structure": "One Zr lies 0.11 Å along the normal from a site of W, with 3 S at 2.50 (×2) and 2.52 Å, 3 Se at 2.63 (×2) and 2.66 Å and 6 W at 3.25 (×2), 3.31 (×2) and 3.35 (×2) Å.", "largest_moments_μB": ["W -0.29", "W 0.29", "W 0.23", "W -0.23", "W -0.05"], "Bader_charges_e": ["Zr +1.87"], "one_electron_levels_in_the_gap_eV": {"HSE06": ["0.10: up, filled, 63% on W, 16% on S, 15% on Se, 6% on Zr", "0.70: up, empty, 52% on W, 23% on S, 14% on Se, 12% on Zr", "0.10: down, filled, 63% on W, 16% on S, 15% on Se, 6% on Zr", "0.70: down, empty, 52% on W, 23% on S, 14% on Se, 12% on Zr"], "r²SCAN+rVV10 with spin–orbit coupling": ["0.06 (×2): filled", "0.21 (×2): empty"]}, "nearest_atoms": ["Zr 0.00 0.00 0.23", "S 1.77 -0.98 1.69", "S -1.77 -0.98 1.69", "S 0.00 2.06 1.69", "Se 0.00 1.98 -1.54", "Se -1.69 -0.93 -1.57", "Se 1.69 -0.93 -1.57", "W 1.64 -2.81 0.13", "W -1.64 -2.81 0.13", "W -3.31 -0.01 0.13", "W 3.31 -0.01 0.13", "W -1.62 2.92 0.14", "W 1.62 2.93 0.14"], "next_states_found": [{"higher_by_eV": {"HSE06": 0.01}, "net_spin_μB": 2, "structure": "One Zr lies 0.09 Å along the normal from a site of W, with 3 S at 2.50 (×2) and 2.53 Å, 3 Se at 2.63 (×2) and 2.65 Å and 6 W at 3.25 (×2), 3.31 (×2) and 3.35 (×2) Å."}]}, {"charge": -1, "method": "HSE06", "net_spin_μB": 1, "structure": "One Zr lies 0.08 Å along the normal and 0.05 Å sideways from a site of W, with 3 S at 2.49 and 2.52 (×2) Å, 3 Se at 2.61 and 2.64 (×2) Å and 6 W at 3.24 (×2), 3.28 (×2) and 3.34 (×2) Å.", "largest_moments_μB": ["W 0.25", "W 0.25", "Zr 0.12", "S 0.06", "S 0.06", "W 0.06", "W 0.06"], "Bader_charges_e": ["Zr +1.84"], "one_electron_levels_in_the_gap_eV": {"HSE06": ["0.15 (×2): up, filled, 64% on W, 16% on Se, 15% on S", "0.24: up, filled, 49% on W, 26% on S, 13% on Se, 12% on Zr", "0.21: down, filled, 64% on W, 16% on Se, 14% on S, 6% on Zr", "0.27: down, filled, 58% on W, 18% on S, 15% on Se, 8% on Zr", "0.89: down, empty, 50% on W, 24% on S, 14% on Se, 11% on Zr"], "r²SCAN+rVV10 with spin–orbit coupling": ["0.06: filled", "0.20: filled", "0.32: empty"]}, "charge_correction_eV": 0.77, "nearest_atoms": ["Zr 0.00 0.00 0.18", "S 1.71 -0.99 1.69", "S -0.04 2.04 1.68", "S -1.79 -0.98 1.68", "Se -1.72 -0.95 -1.58", "Se -0.04 1.97 -1.58", "Se 1.64 -0.95 -1.61", "W 1.60 -2.81 0.11", "W 3.24 0.02 0.11", "W 1.60 2.86 0.12", "W -1.68 -2.81 0.12", "W -1.65 2.90 0.12", "W -3.34 -0.03 0.12"]}, {"charge": -2, "method": "HSE06", "net_spin_μB": 0, "structure": "One Zr lies on a site of W, with 3 S at 2.52 Å, 3 Se at 2.62 Å and 6 W at 3.27 Å.", "Bader_charges_e": ["Zr +1.82"], "one_electron_levels_in_the_gap_eV": {"HSE06": ["0.33 (×2): filled, 61% on W, 17% on Se, 15% on S, 7% on Zr", "0.49: filled, 47% on W, 27% on S, 13% on Se, 12% on Zr"], "r²SCAN+rVV10 with spin–orbit coupling": ["0.29 (×2): filled", "0.33 (×2): filled"]}, "charge_correction_eV": 3.11, "nearest_atoms": ["Zr 0.00 0.00 0.14", "S 0.00 1.99 1.68", "S -1.72 -0.99 1.67", "S 1.72 -1.00 1.68", "Se -1.68 -0.97 -1.63", "Se 0.00 1.94 -1.63", "Se 1.68 -0.97 -1.63", "W -1.63 2.84 0.10", "W 1.62 2.84 0.10", "W -3.27 -0.01 0.10", "W -1.64 -2.83 0.10", "W 1.64 -2.83 0.10", "W 3.27 -0.01 0.10"]}], "run_times": ["r²SCAN+rVV10 single point in our DFT code (48 atoms): 16 s on 4 vCPUs (AMD EPYC).", "r²SCAN+rVV10 rough relaxations of the search, up to eight in turn, in our DFT code, 15 runs (48 atoms): 67 to 1,461 s each on 4 vCPUs (AMD EPYC 9755).", "relaxations with a learned potential, and not DFT (48 atoms): 3 s on one shared H100.", "r²SCAN+rVV10 single point in our DFT code, 6 runs (108 atoms): 33 to 140 s each on 16 vCPUs (AMD EPYC, AMD EPYC 9755, Intel Xeon 6975P-C).", "r²SCAN+rVV10 relaxation in our DFT code, 8 runs (108 atoms): 78 to 243 s each on 16 vCPUs (AMD EPYC 9755, Intel Xeon 6975P-C).", "HSE06 single point in our DFT code (108 atoms): 14 s on one H200.", "HSE06 relaxation in our DFT code, 9 runs (108 atoms): 12 to 32 s each on one H100.", "HSE06 search for a lower electronic state in our DFT code, 5 runs (108 atoms): 36 to 93 s each on one H100.", "screened hybrid single point in our DFT code (108 atoms): 34 s on one H200.", "screened hybrid single point with a search for a lower electronic state in our DFT code, 5 runs (108 atoms): 38 to 93 s each on one H100.", "rev-vdW-DF2 single point in our DFT code (108 atoms): 26 s on 16 vCPUs (AMD EPYC).", "rev-vdW-DF2 relaxation with a search for a lower electronic state in our DFT code, 5 runs (108 atoms): 93 to 444 s each on 16 vCPUs (AMD EPYC 9755, Intel Xeon 6975P-C).", "r²SCAN+rVV10 search for a lower electronic state in our DFT code, 4 runs (108 atoms): 416 to 499 s each on 16 vCPUs (AMD EPYC 9755).", "r²SCAN+rVV10 spin–orbit single point in our DFT code (108 atoms): 15 s on one H200.", "r²SCAN+rVV10 spin–orbit single point with a search for a lower electronic state in our DFT code, 4 runs (108 atoms): 19 to 50 s each on one H100."]}